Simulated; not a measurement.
{"formula": "Ca5(PO4)3F", "space_group": "P6_3/m", "property": "the elastic constants, and the bulk, shear and Young's moduli, in a hybrid", "method": {"name": "small strains in a hybrid, starting from the crystal as relaxed in HSEsol", "program": "dft", "run_in": "HSEsol", "in_general": "The crystal is strained slightly along each independent direction, in the hybrid that relaxed it and its own magnetic order. Each cell's atoms are relaxed on a coarse k-mesh, and r²SCAN's change of stress on a fine one corrects for that, except in a magnetic or correlated insulator, or where a strain nearly closes r²SCAN's gap. The moduli are Hill's means at 0 K. The DFT code relaxes the crystal and each strained cell's atoms, and gives the stresses. Our own scripts combine them and fit the constants."}, "values": {"bulk_modulus_in_GPa": null, "shear_modulus_in_GPa": null, "Young's_modulus_in_GPa": null}, "structure": {"cell": {"a": 9.302, "c": 6.814}, "sites": [["Ca", "4f", "1/3", "2/3", 0.0012], ["Ca", "6h", 0.0043, 0.2472, 0.25], ["P", "6h", 0.3988, 0.3686, 0.25], ["O", "6h", 0.1577, 0.6725, 0.25], ["O", "6h", 0.5333, 0.123, 0.25], ["O", "12i", 0.0857, 0.3415, 0.5693], ["F", "2a", 0, 0, 0.25]], "relaxed_in": "HSEsol", "starting_structure": "a measured one from the Crystallography Open Database"}, "notes_on_the_results": {"notes": ["There are no elastic constants in HSEsol. The strained cells are first relaxed in r²SCAN, from the hybrid's structure. There a strain of about 1% moves atoms by up to 0.16 Å, too far for the stresses to be taken as linear in it. So in that functional, and at that lattice, the crystal is very soft along that motion, or unstable."]}, "run_times": {"this_calculation": ["r²SCAN relaxation in a fixed cell for the elastic constants, 5 runs (42 atoms, 80 k-points): from 18 s (5 steps) to 2.3 min (7 steps) on 16 vCPUs, summing to 6.8 min."]}}